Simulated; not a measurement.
{"formula": "Ag0.75Cu1.25ZnSiS4", "space_group": "Pc", "property": "random alloy", "of": {"alloy": "(Ag1-xCux)2ZnSiS4", "x": 0.625}, "method": {"name": "r²SCAN on a special quasirandom cell of 128 atoms, at 0 K and without the entropy of mixing; the gap is HSE06's without spin–orbit coupling, self-consistent on one k-point, plus what a dense mesh adds in the end members, and with degenerate band edges averaged", "program": "The DFT code, and icet 4.0 for the arrangement", "known_error": "In our tests on 80 compounds of Cu or Ag, HSE06 missed the measured gap by 0.35 eV on average, and was usually too narrow; in 15 alloys, mostly of tetrahedral semiconductors, its bowing was 0.2 eV off on average."}, "notes": ["The distances are means over each shared site's 4 nearest atoms.", "Ag is spread evenly over 2 kinds of site, though real atoms may prefer one.", "The formation energy is relative to fcc Ag, fcc Cu, hcp Zn, diamond Si and orthorhombic S₈."], "caution": "Some of these results are doubtful; see the notes after them.", "structure": {"cell": {"a": 6.229, "b": 6.453, "c": 9.779, "beta": 129.44}, "sites": [[{"Ag": 0.375, "Cu": 0.625}, "2a", 0, 0.153, 0], [{"Ag": 0.375, "Cu": 0.625}, "2a", 0.2428, 0.3279, 0.7505], ["Zn", "2a", 0.7464, 0.3211, 0.2456], ["Si", "2a", 0.5028, 0.1771, 0.4983], ["S", "2a", 0.1573, 0.1836, 0.4965], ["S", "2a", 0.3895, 0.3241, 0.2644], ["S", "2a", 0.619, 0.1358, 0.0001], ["S", "2a", 0.8464, 0.3325, 0.7323]], "relaxed_in": "r²SCAN", "starting_structure": "one between the relaxed Ag2ZnSiS4 and Cu2ZnSiS4, both begun in the structure of Ag2ZnSiS4, which is a calculated one from the Materials Project"}, "values": {"band_gap_eV": 2.95, "band_gap_with_spin_orbit_eV": 2.94, "gap_type": null, "valence_top_at": "Γ", "conduction_bottom_at": "Γ", "bowing_at_this_x_eV": 0.47, "end_members_gaps_in_this_structure_eV": {"Ag2ZnSiS4": 2.96, "Cu2ZnSiS4": 3.06}, "mixing_energy_meV_per_atom": 12.0, "interaction_parameter_eV_per_shared_site": 0.205, "formation_energy_eV_per_atom": -0.643, "density_g_per_cm3": 4.18, "volume_Å3_per_atom": 18.97, "volume_above_vegards_law_percent": -0.1, "mean_nearest_neighbour_distances_Å": {"Ag–S": 2.51, "Cu–S": 2.32}}, "ground_state": {"method": "r²SCAN", "program": "dft", "energy_above_hull_meV_per_atom": 12}, "notes_on_the_results": {"notes": ["The direct and indirect gaps are too close to tell which is the smaller.", "The bowing is of the gap at Γ, which is 3.07 eV in Ag2ZnSiS4 and 3.06 in Cu2ZnSiS4.", "The structure is the supercell's average, in Ag2ZnSiS4's symmetry, and the atoms lie up to 0.23 Å from its sites. A learned potential took the relaxation's first steps, and DFT finished it."]}, "run_times": {"this_property": ["r²SCAN single point (16 atoms, 36 k-points, spin-polarised): 26 s on 4 vCPUs (AMD EPYC).", "r²SCAN single point (16 atoms, 120 k-points): 10 s on 16 vCPUs (AMD EPYC).", "r²SCAN relaxation (16 atoms, 36 k-points, 4 steps): 7 s on 16 vCPUs (AMD EPYC).", "r²SCAN single point with band energies (16 atoms, 36 k-points, bands at 74 k-points): 14 s on 16 vCPUs (AMD EPYC).", "r²SCAN single point with band energies (16 atoms, 36 k-points, bands at 10 k-points): 20 s on 4 vCPUs (AMD EPYC).", "The learned potential PET-MAD, first guess at the structure, which DFT may not use (16 atoms): 14 s on 4 vCPUs (AMD EPYC).", "r²SCAN single point, 4 runs (16 atoms): from 23 s (36 k-points, spin-polarised) to 35 s (64 k-points) on 4 vCPUs (AMD EPYC), summing to 2.0 min.", "r²SCAN single point (16 atoms, 150 k-points): 13 s on 16 vCPUs (AMD EPYC).", "r²SCAN relaxation, 2 runs (4 steps): 9 s (16 atoms, 36 k-points) and 2.1 min (128 atoms, 2×2×2 k-mesh) on 16 vCPUs (AMD EPYC).", "r²SCAN relaxation (16 atoms, 24 k-points, 5 steps): 21 s on 4 vCPUs (AMD EPYC).", "r²SCAN single point with band energies, 2 runs: 17 s (16 atoms, 36 k-points, bands at 96 k-points) and 55 s (128 atoms, 1 k-point, bands at 4 k-points) on 16 vCPUs (AMD EPYC).", "r²SCAN single point with band energies, 3 runs (16 atoms): from 12 s (8 k-points, bands at 3 k-points) to 16 s (36 k-points, bands at 5 k-points) on 4 vCPUs (AMD EPYC), summing to 42 s.", "The learned potential PET-MAD, relaxations of the shaken end members, with the choice of their supercell (128 atoms): 56 s on 4 vCPUs (AMD EPYC).", "HSE06 single point with band energies, 4 runs (16 atoms, bands at 3 k-points): from 30 s (36 k-points) to 34 s (8 k-points) on 16 vCPUs (AMD EPYC), summing to 2.1 min.", "icet and the learned potential PET-MAD, search for a special quasirandom structure, and its relaxation to start DFT from (128 atoms): 96 s on 4 vCPUs (AMD EPYC).", "r²SCAN+SOC single point with band energies, 2 runs (16 atoms, 8 k-points, bands at 3 k-points): 35 to 40 s each on 4 vCPUs (AMD EPYC).", "HSE06 single point with unfolded bands (128 atoms, 1 k-point, bands at 3 k-points): 40 min on 32 vCPUs (AMD EPYC).", "Together these used 23 vCPU-hours.", "Its runs, timed or not, include those on its pure end members."]}}